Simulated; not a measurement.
{"formula": "MgPd2Sb", "space_group": "P4/mmm", "property": "Mössbauer parameters", "of": {"nucleus": "121Sb"}, "method": {"name": "r²SCAN", "program": "dft", "known_error": "In our tests its isomer shifts missed 16 measured ones by 0.5 mm/s on average, and its quadrupole couplings missed 83 measured ones of various elements, three of them Sb's, by 10% in the median."}, "notes": ["The parameters are for atoms at rest. Velocities are for the γ ray of 37.13 keV. The coupling is eQVzz, for the ground level's tabulated quadrupole moment Q of −543 mb (Stone, IAEA, INDC(NDS)-0833, 2021).", "The isomer shift is against InSb, from the density at the nucleus by a straight line that is fitted to the measured shifts of 16 sites. In our tests that line put InSb itself at +0.47 mm/s, and not at zero. How well it ranks similar crystals hasn't been tested.", "Spin–orbit coupling is left out, which can move the gradients at and beside Sb. In our tests it moved some heavy elements' by next to nothing, and Bi's in Bi₂Se₃ by over half."], "caution": "The crystal's structure or ground state is in some doubt; see the notes after the results.", "structure": {"cell": {"a": 4.364, "c": 3.606}, "sites": [["Mg", "1a", 0, 0, 0], ["Pd", "2e", 0, 0.5, 0.5], ["Sb", "1c", 0.5, 0.5, 0]], "relaxed_in": "r²SCAN", "starting_structure": "a calculated one from the Open Quantum Materials Database"}, "values": {"sites": {"Sb": {"isomer_shift_mm_per_s": 0.68, "quadrupole_coupling_mm_per_s": -3.75, "Vzz_1e21_V_per_m2": 8.55, "asymmetry": 0, "Vzz_axis": "along c"}}}, "ground_state": {"method": "r²SCAN", "program": "dft", "energy_above_hull_meV_per_atom": 59, "magnetic_order": "none"}, "notes_on_the_results": {"notes": ["By Löwdin's projections, Sb's valence shell holds 1.68 s and 3.70 p electrons, of which the p orbital along the axis of Vzz holds 1.10 electrons, and the two across it 1.30 each on average. These counts move charge from anions to cations, so they compare only between sites with like neighbours, and to about 0.03 electron. In our tests an imbalance of under 0.2 electron followed the gradient poorly. In a few test crystals an s electron was worth about −19 mm/s of shift, and a p electron +1.", "The remaining notes are on the crystal's structure and ground state.", "Another structure of this formula, one from the Materials Project in space group Fm-3m, lies 28 meV per atom below the crystal."]}, "run_times": {"this_property": ["r²SCAN single point with electric field gradients (4 atoms, 14,196 k-points): 24 s on 16 vCPUs (Intel Xeon).", "r²SCAN single point with electric field gradients (4 atoms, 5,408 k-points): 30 s on 4 vCPUs (Intel Xeon).", "r²SCAN single point (4 atoms, 3,042 k-points): 28 s on 4 vCPUs (Intel Xeon).", "Together these used 10 vCPU-minutes."]}}